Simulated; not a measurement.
{"formula": "Na2LaTcN4", "space_group": "Pmn2_1", "property": "Bader charges", "method": {"name": "r²SCAN, with Bader's analysis of the density", "program": "our DFT code", "known_error": "In our tests on over 100 crystals, our DFT code's and VASP's mean charges of an element differed by 0.01 e in the median, and by about 0.3 e at most, in perchlorates, where our DFT code's match a calculation with all the electrons."}, "notes": ["Sites are numbered by element in the order of the structure's list, and are given only where an element's atoms differ by 0.05 e or more.", "A Bader charge is not an oxidation state: in a salt it's usually smaller, and in an alloy it also counts how the atoms share the space.", "Our own script averages the atoms' charges, and gives any maximum of the density on a bond between two like atoms of a non-metal or metalloid to those atoms.", "The remaining notes are on the crystal's structure and ground state.", "The gap in r²SCAN is typically 20 to 30% too narrow, by our tests."], "values": {"mean_charges_e": {"Na": 0.85, "La": 1.94, "Tc": 1.96, "N": -1.4}, "charges_of_unlike_sites_e": {"N1": -1.41, "N2": -1.35, "N3": -1.43}, "mean_basin_volumes_Å3": {"Na": 9.2, "La": 22.7, "Tc": 12.5, "N": 20.1}}, "structure": {"cell": {"a": 7.12, "b": 6.783, "c": 5.556}, "sites": [["Na", "4b", 0.2404, 0.145, 0], ["La", "2a", 0, 0.3795, 0.4908], ["Tc", "2a", 0, 0.6846, 0.0265], ["N", "2a", 0, 0.4213, 0.965], ["N", "2a", 0, 0.6973, 0.3473], ["N", "4b", 0.2131, 0.8008, 0.9201]], "relaxed_in": "r²SCAN", "starting_structure": "a calculated one from the Alexandria database"}, "ground_state": {"method": "r²SCAN", "program": "our DFT code", "energy_above_hull_meV_per_atom": 8, "magnetic_order": "none"}, "run_times": {"this_property": ["Our DFT code, r²SCAN single point with Bader charges (16 atoms, 160 k-points): 50 s on 4 vCPUs (Intel Xeon)."]}}